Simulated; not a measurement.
{"formula": "HfSe1.5S1.5", "space_group": "P2_1/m", "property": "random alloy", "of": {"alloy": "Hf(Se1-xSx)3", "x": 0.5}, "method": {"name": "r²SCAN+rVV10 on a special quasirandom cell of 96 atoms, at 0 K and without the entropy of mixing; the gap is HSE06's without spin–orbit coupling, self-consistent on one k-point, plus what a dense mesh adds in the end members, and with degenerate band edges averaged", "program": "The DFT code, and icet 4.0 for the arrangement", "known_error": "In our tests on 150 semiconductors to which it gave 1 to 4 eV, HSE06 missed the measured gap by 0.3 eV on average, and was up to about 1 eV too narrow in ionic ones; in 15 alloys, mostly of tetrahedral semiconductors, its bowing was 0.2 eV off on average."}, "notes": ["The distances are means over each shared site's 1 or 4 nearest atoms.", "Se is spread evenly over 3 kinds of site, though real atoms may prefer one.", "The formation energy is relative to hcp Hf, trigonal Se and orthorhombic S₈.", "Coordinates of k are in the reciprocal axes of the conventional cell."], "values": {"band_gap_eV": 1.57, "band_gap_with_spin_orbit_eV": 1.53, "gap_type": "indirect", "valence_top_at": "near k = (0.12, 0, 0.02)", "conduction_bottom_at": "zone-boundary point k = (0.5, 0, 0)", "least_direct_gap_eV": 1.69, "gaps_to_the_conduction_edge_at_other_points_eV": {"zone-boundary point k = (0.5, 0, −0.5)": 1.59, "zone-boundary point k = (0, 0, 0.5)": 1.63}, "bowing_at_this_x_eV": 0.3, "end_members_gaps_in_this_structure_eV": {"HfSe3": 0.94, "HfS3": 2.01}, "mixing_energy_meV_per_atom": 11.3, "interaction_parameter_eV_per_shared_site": 0.06, "formation_energy_eV_per_atom": -1.272, "density_g_per_cm3": 6.46, "volume_Å3_per_atom": 22.16, "volume_above_vegards_law_percent": 0.8, "mean_nearest_neighbour_distances_Å": {"Hf–Se": 2.75, "Hf–S": 2.68, "Se–Se": 2.35, "Se–S": 2.23, "S–S": 2.08}}, "structure": {"cell": {"a": 5.253, "b": 3.659, "c": 9.302, "beta": 97.5}, "sites": [["Hf", "2e", 0.2145, 0.25, 0.3457], [{"Se": 0.5, "S": 0.5}, "2e", 0.0375, 0.25, 0.8249], [{"Se": 0.5, "S": 0.5}, "2e", 0.6166, 0.25, 0.8275], [{"Se": 0.5, "S": 0.5}, "2e", 0.7376, 0.25, 0.4473]], "relaxed_in": "r²SCAN+rVV10", "starting_structure": "one between the relaxed HfSe3 and HfS3, both begun in the structure of HfSe3, which is a calculated one from the Materials Project"}, "ground_state": {"method": "r²SCAN+rVV10", "program": "dft", "energy_above_hull_meV_per_atom": 40}, "notes_on_the_results": {"notes": ["The gap with spin–orbit coupling is HSE06's, less the 0.04 eV that the coupling takes from r²SCAN+rVV10's gap in this cell.", "The bowing is of the gap from near k = (0.12, 0, 0.02) to zone-boundary point k = (0.5, 0, 0), which is 0.94 eV in HfSe3 and 2.36 in HfS3.", "Among measured and predicted phases the hull is of HfSe2S (P2_1/m), HfS2 (P-3m1) and Se, and lies 29 meV per atom below the end members in this structure, from which the mixing energy is taken.", "The structure is the supercell's average, in HfSe3's symmetry, and the atoms lie up to 0.16 Å from its sites. A learned potential took the relaxation's first steps, and DFT finished it.", "Another structure of this formula, one from the Materials Project in space group Pm, lies 23 meV per atom above the crystal."]}, "run_times": {"this_property": ["r²SCAN+rVV10 single point, 3 runs (8 atoms): from 8 s (48 k-points, spin-polarised) to 10 s (256 k-points) on 4 vCPUs (AMD EPYC), summing to 26 s.", "r²SCAN+rVV10 relaxation, 2 runs (8 atoms): 28 s (210 k-points, 5 steps) and 60 s (96 k-points, 7 steps) on 4 vCPUs.", "r²SCAN+rVV10 single point with band energies (8 atoms, 126 k-points, bands at 191 k-points): 6 s on 16 vCPUs (AMD EPYC).", "r²SCAN+rVV10 single point with band energies, 2 runs (8 atoms, 126 k-points): 13 s (bands at 24 k-points) and 13 s (bands at 19 k-points) on 4 vCPUs (AMD EPYC).", "r²SCAN+rVV10+SOC single point with band energies, 2 runs (8 atoms, 72 k-points): 7 s (bands at 14 k-points) and 21 s (with a search for the band edges over many further k-points) on 16 vCPUs.", "The learned potential PET-MAD, first guess at the structure, which DFT may not use (8 atoms): 13 s on 4 vCPUs (AMD EPYC).", "r²SCAN+rVV10 single point, 4 runs (8 atoms): from 11 s to 16 s (both of those: 96 k-points) on 4 vCPUs (AMD EPYC), summing to 52 s.", "r²SCAN+rVV10 relaxation, 3 runs (8 atoms): from 12 s (60 k-points, 4 steps) to 19 s (60 k-points, 8 steps) on 4 vCPUs (AMD EPYC), summing to 48 s.", "r²SCAN+rVV10 relaxation, 2 runs: 10 s (8 atoms, 252 k-points, 3 steps) and 3.2 min (96 atoms, 2×2×2 k-mesh, 6 steps) on 16 vCPUs (AMD EPYC).", "r²SCAN+rVV10 single point with band energies, 2 runs: 7 s (8 atoms, 60 k-points, bands at 126 k-points) and 54 s (96 atoms, 1 k-point, bands at 4 k-points) on 16 vCPUs (AMD EPYC).", "r²SCAN+rVV10 single point with band energies, 4 runs (8 atoms): from 7 s (12 k-points, bands at 4 k-points) to 10 s (60 k-points, bands at 32 k-points) on 4 vCPUs (AMD EPYC), summing to 34 s.", "The learned potential PET-MAD, relaxations of the shaken end members, with the choice of their supercell (96 atoms): 72 s on 4 vCPUs (AMD EPYC).", "HSE06 single point with band energies, 4 runs (8 atoms, bands at 4 k-points): from 19 s to 28 s (both of those: 12 k-points) on 16 vCPUs (AMD EPYC), summing to 89 s.", "icet and the learned potential PET-MAD, search for a special quasirandom structure, and its relaxation to start DFT from (96 atoms): 79 s on 4 vCPUs (AMD EPYC).", "r²SCAN+rVV10+SOC single point with band energies, 2 runs (8 atoms, 12 k-points, bands at 4 k-points): 12 to 19 s each on 4 vCPUs (AMD EPYC).", "r²SCAN+rVV10+SOC single point with band energies (96 atoms, 1 k-point, bands at 2 k-points): 3.0 min on 16 vCPUs (AMD EPYC).", "HSE06 single point with unfolded bands (96 atoms, 1 k-point, bands at 4 k-points): 46 min on 32 vCPUs (AMD EPYC).", "Together these used 28 vCPU-hours.", "Of these, the runs added for a random alloy's supercell (methods run: r²SCAN+rVV10, a learned potential, HSE06, r²SCAN+rVV10+SOC) used 27 vCPU-hours.", "A calculation may also rest on runs that weren't added for it.", "Its runs, timed or not, include those on its pure end members."]}}